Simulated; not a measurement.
{"material": "Ta₅As₄ on Si(110)", "family": "metallic compounds on silicon and germanium", "design": {"semiconductor": "Si", "face": "(110)", "contact": "Ta5As4"}, "name": "Ta₅As₄ on Si(110)", "semiconductor": "Si", "semiconductor_face": "(110)", "contact": "Ta5As4", "contact_structure": "relaxed from COD 8104117", "contact_space_group": "I4/m", "spin": "none, so any magnetic order is left out", "terminating_element": null, "segregated_element": null, "method": "Periodic cells of alternating semiconductor and contact, each with two interfaces and its own orientation of the contact, which takes the strain. The learned potential PET-MAD chose each cell's endings and arrangement. Our DFT code then relaxed all but the semiconductor's middle in r²SCAN (PAW, 480 eV). A barrier joins r²SCAN's Fermi level to the bulk's HSE06 band edges through the electrostatic potential in that middle, with spin–orbit coupling in the valence edge. It and the interface energy are means of the cell's two interfaces. The interface energy is against the bulk semiconductor and the strained contact, whose strain energy is the learned potential's, at the chemical potentials given, which are in the middle of any range that is left free, and against the pure element for any added atoms. That with no reservoir has each cell at the potentials that favour it least, of those that the two crystals allow. A relaxation has settled once its forces are under 0.12 eV/Å and the next step promises under 0.03 eV, or once they are under 0.35 eV/Å and two steps have gained under 0.03 eV.", "check_against_measurements": {"summary": "This method failed its comparison with measurements on such contacts. Against published barriers of 12 compound contacts on Si and Ge, half of them sputtered nitrides and most with one reading, it was 0.30 eV off (root mean square). The difference between two contacts was 0.36 eV off, which is worse than the 0.26 eV of predicting none, and had the right sign in only 7 of 18 pairs that differ by 0.2 eV or more. Three of the nitrides, including the worst miss, had an amorphous layer at the interface, which the calculation lacks, but it fails without them too. SiGe and interface energies are unchecked. So these values are this method's, and aren't known to be a real contact's.", "properties": {}}, "notes": ["with one cell, the barrier is that of the arrangement found, and another search could give a different one", "arsenic's chemical potential is against its layers as r²SCAN relaxed them, which lie much further apart than in grey arsenic", "every interface is clean and at 0 K; the search lets the outer 3 to 4 Å of each crystal mix, which for a reactive metal can take up most or all of the contact, as that may be only 11 Å thick", "the search is short and can miss the lowest arrangement, and the barriers have no image lowering or band bending", "the k-mesh is shifted to leave out the zone's centre, so states at a band's very edge aren't sampled; a negative barrier means that the Fermi level lies in the band, and its size is rough", "VASP supplied the band edges' small steps from the k-mesh to the true extrema, and the spin–orbit shift"], "electron_barrier_eV": 0.83, "hole_barrier_eV": 0.28, "hse06_band_gap_eV": 1.12, "interface_energy_J_per_m2": 1.28, "interface_energy_with_no_reservoir_J_per_m2": 1.42, "values_are": "means over the cells", "cells_without_a_result": 0, "barrier_standard_error_eV": 0.14, "barrier_standard_error_is": "from the 0.14 eV by which such a contact's cells usually scatter", "chemical_potentials_against_the_elements_eV": {"Si": 0.0, "Ta": -0.54, "As": -0.67}, "cells": [{"contact_face": "(100)", "contact_strains_percent": [-3.4, -4.2], "area_angstrom2": 62.8, "formula": "As24Si76Ta28", "electron_barrier_eV": 0.83, "hole_barrier_eV": 0.28, "interface_energy_J_per_m2": 1.28, "k_mesh": [4, 4, 1], "largest_force_eV_per_angstrom": 0.056, "relaxation_settled": true, "thickest_mixed_layer_angstrom": 0.0, "contact_atoms": 52, "contact_atoms_over_3.6_angstrom_from_the_semiconductors": 36, "structure_from_the_learned_potential": {"lattice_angstrom": [[3.846, 5.44, 0.0], [-7.693, 5.44, 0.0], [-2.728, 1.536, 39.628]], "species": ["Ta", "Ta", "As", "As", "As", "As", "Ta", "Ta", "Ta", "Ta", "As", "As", "Si", "Si", "Si", "Si", "Si", "Si", "Si", "Si", "Si", "Si", "Si", "Si", "Si", "Si", "Si", "Si", "Si", "Si", "Si", "Si", "Si", "Si", "Si", "Si", "Si", "Si", "Si", "Si", "Si", "Si", "Si", "Si", "Si", "Si", "Si", "Si", "Si", "Si", "Si", "Si", "Si", "Si", "Si", "Si", "Si", "Si", "Si", "Si", "Si", "Si", "Si", "Si", "Si", "Si", "Si", "Si", "Si", "Si", "Si", "Si", "Si", "Si", "Si", "Si", "Si", "Si", "Si", "Si", "Si", "Si", "Si", "Si", "Si", "Si", "Si", "Si", "As", "As", "Ta", "Ta", "Ta", "Ta", "As", "As", "As", "As", "Ta", "Ta", "Ta", "Ta", "As", "As", "Ta", "Ta", "As", "As", "Ta", "Ta", "Ta", "Ta", "As", "As", "As", "As", "Ta", "Ta", "Ta", "Ta", "As", "As", "Ta", "Ta", "As", "As", "Ta", "Ta"], "cartesian_positions_angstrom": [[-4.878, 8.073, -15.331], [-6.778, 5.337, -15.297], [-1.673, 5.776, -15.065], [-3.552, 3.075, -15.053], [2.317, 5.04, -14.415], [0.375, 2.296, -14.396], [-2.122, 8.149, -14.182], [-4.065, 5.446, -14.13], [0.327, 6.4, -13.53], [-1.549, 3.727, -13.458], [-4.233, 7.658, -12.835], [-5.829, 4.593, -12.404], [0.285, 4.444, -11.722], [-1.061, 7.787, -11.711], [-3.445, 4.456, -11.666], [-2.418, 2.249, -11.576], [2.326, 3.344, -11.053], [3.69, 5.252, -9.775], [-5.816, 6.829, -9.68], [-3.77, 5.604, -9.654], [-1.814, 6.891, -9.654], [-0.033, 5.355, -9.56], [1.867, 6.726, -9.508], [-3.802, 4.167, -7.744], [-3.87, 9.508, -7.726], [-5.788, 8.089, -7.671], [-1.877, 8.244, -7.733], [-1.933, 2.724, -7.661], [0.001, 4.029, -7.646], [-1.904, 6.84, -5.805], [-5.77, 6.77, -5.742], [-1.931, 1.35, -5.757], [-3.821, 5.459, -5.773], [-0.009, -0.015, -5.783], [-0.007, 5.439, -5.765], [-3.846, 4.08, -3.846], [-3.846, 9.519, -3.846], [0.0, 4.08, -3.846], [-1.923, 8.159, -3.846], [1.923, 2.72, -3.846], [-1.923, 2.72, -3.846], [-1.923, 6.8, -1.923], [-5.77, 6.8, -1.923], [-1.923, 1.36, -1.923], [-3.846, 5.44, -1.923], [0.0, 0.0, -1.923], [0.0, 5.44, -1.923], [-3.846, 4.08, 0.0], [-3.846, 9.519, 0.0], [0.0, 4.08, 0.0], [-1.923, 8.159, 0.0], [1.923, 2.72, 0.0], [-1.923, 2.72, 0.0], [-1.923, 6.8, 1.923], [-5.77, 6.8, 1.923], [-1.923, 1.36, 1.923], [-3.846, 5.44, 1.923], [0.0, 0.0, 1.923], [0.0, 5.44, 1.923], [-3.846, 4.08, 3.846], [-3.846, 9.519, 3.846], [0.0, 4.08, 3.846], [-1.923, 8.159, 3.846], [1.923, 2.72, 3.846], [-1.923, 2.72, 3.846], [-1.916, 6.799, 5.764], [-5.761, 6.814, 5.783], [-1.948, 1.34, 5.773], [-3.839, 5.449, 5.757], [0.001, 0.028, 5.743], [-0.018, 5.398, 5.805], [-1.923, 8.212, 7.643], [-3.837, 4.077, 7.662], [-0.045, 3.994, 7.733], [-3.829, 9.588, 7.672], [-5.745, 8.169, 7.729], [-1.968, 2.634, 7.744], [-3.791, 5.514, 9.509], [-1.892, 6.885, 9.557], [-0.111, 5.352, 9.65], [1.847, 6.632, 9.65], [-3.798, 10.85, 9.682], [-5.614, 6.987, 9.778], [-4.246, 8.894, 11.054], [-3.345, 4.553, 11.577], [-2.329, 2.341, 11.662], [-0.861, 4.46, 11.71], [-2.2, 7.796, 11.721], [0.058, 2.216, 12.393], [2.309, 4.592, 12.821], [-4.218, 3.077, 13.456], [-2.252, 5.842, 13.527], [-1.705, 1.359, 14.121], [0.203, 4.096, 14.173], [-6.146, 4.508, 14.383], [-4.243, 7.206, 14.401], [-2.211, 3.728, 15.057], [-0.246, 6.467, 15.068], [1.009, 1.472, 15.286], [-4.736, 9.611, 15.323], [-2.19, 7.816, 15.98], [-4.097, 5.079, 15.98], [-1.189, 0.985, 16.687], [0.73, 3.71, 16.701], [-4.71, 7.541, 17.247], [-6.614, 4.844, 17.244], [-2.441, 5.951, 17.802], [-4.364, 3.228, 17.804], [2.39, 4.578, 18.516], [0.461, 1.856, 18.512], [-2.709, 8.182, 19.211], [-4.631, 5.463, 19.21], [0.494, 5.919, 19.577], [-1.433, 3.198, 19.577], [-5.145, 7.863, 20.039], [-7.064, 5.144, 20.04], [-1.94, 5.599, 20.408], [-3.864, 2.878, 20.41], [0.654, 3.763, 21.102], [-1.265, 1.045, 21.105], [-2.216, 7.832, 21.815], [-4.139, 5.114, 21.814], [-1.881, 3.503, 22.375], [0.061, 6.246, 22.373], [0.38, 1.918, 22.93], [2.306, 4.633, 22.919], [-2.462, 5.964, 23.64], [-4.402, 3.26, 23.639]]}, "structure_relaxed_in_r2scan": {"lattice_angstrom": [[3.846, 5.44, 0.0], [-7.693, 5.44, 0.0], [-2.706, 1.553, 39.651]], "species": ["Ta", "Ta", "As", "As", "As", "As", "Ta", "Ta", "Ta", "Ta", "As", "As", "Si", "Si", "Si", "Si", "Si", "Si", "Si", "Si", "Si", "Si", "Si", "Si", "Si", "Si", "Si", "Si", "Si", "Si", "Si", "Si", "Si", "Si", "Si", "Si", "Si", "Si", "Si", "Si", "Si", "Si", "Si", "Si", "Si", "Si", "Si", "Si", "Si", "Si", "Si", "Si", "Si", "Si", "Si", "Si", "Si", "Si", "Si", "Si", "Si", "Si", "Si", "Si", "Si", "Si", "Si", "Si", "Si", "Si", "Si", "Si", "Si", "Si", "Si", "Si", "Si", "Si", "Si", "Si", "Si", "Si", "Si", "Si", "Si", "Si", "Si", "Si", "As", "As", "Ta", "Ta", "Ta", "Ta", "As", "As", "As", "As", "Ta", "Ta", "Ta", "Ta", "As", "As", "Ta", "Ta", "As", "As", "Ta", "Ta", "Ta", "Ta", "As", "As", "As", "As", "Ta", "Ta", "Ta", "Ta", "As", "As", "Ta", "Ta", "As", "As", "Ta", "Ta"], "cartesian_positions_angstrom": [[-4.873, 8.039, -15.347], [-6.774, 5.31, -15.357], [-1.733, 5.782, -15.114], [-3.584, 3.081, -15.052], [2.314, 5.026, -14.45], [0.362, 2.281, -14.429], [-2.145, 8.158, -14.192], [-4.101, 5.436, -14.135], [0.305, 6.377, -13.574], [-1.553, 3.727, -13.48], [-4.214, 7.621, -12.783], [-5.806, 4.521, -12.304], [0.246, 4.472, -11.706], [-1.091, 7.715, -11.73], [-3.431, 4.46, -11.68], [-2.459, 2.224, -11.586], [2.315, 3.362, -11.075], [3.695, 5.274, -9.768], [-5.822, 6.827, -9.693], [-3.778, 5.587, -9.65], [-1.826, 6.883, -9.624], [-0.039, 5.359, -9.53], [1.856, 6.727, -9.503], [-3.803, 4.163, -7.736], [-3.872, 9.513, -7.722], [-5.774, 8.088, -7.671], [-1.882, 8.248, -7.72], [-1.931, 2.723, -7.658], [0.01, 4.017, -7.637], [-1.902, 6.84, -5.801], [-5.765, 6.773, -5.746], [-1.934, 1.353, -5.756], [-3.818, 5.459, -5.772], [-0.011, -0.011, -5.785], [-0.006, 5.435, -5.763], [-3.846, 4.08, -3.846], [-3.846, 9.519, -3.846], [0.0, 4.08, -3.846], [-1.923, 8.159, -3.846], [1.923, 2.72, -3.846], [-1.923, 2.72, -3.846], [-1.923, 6.8, -1.923], [-5.77, 6.8, -1.923], [-1.923, 1.36, -1.923], [-3.846, 5.44, -1.923], [0.0, 0.0, -1.923], [0.0, 5.44, -1.923], [-3.846, 4.08, 0.0], [-3.846, 9.519, 0.0], [0.0, 4.08, 0.0], [-1.923, 8.159, 0.0], [1.923, 2.72, 0.0], [-1.923, 2.72, 0.0], [-1.923, 6.8, 1.923], [-5.77, 6.8, 1.923], [-1.923, 1.36, 1.923], [-3.846, 5.44, 1.923], [0.0, 0.0, 1.923], [0.0, 5.44, 1.923], [-3.846, 4.08, 3.846], [-3.846, 9.519, 3.846], [0.0, 4.08, 3.846], [-1.923, 8.159, 3.846], [1.923, 2.72, 3.846], [-1.923, 2.72, 3.846], [-1.917, 6.805, 5.762], [-5.759, 6.812, 5.785], [-1.952, 1.342, 5.772], [-3.836, 5.449, 5.754], [-0.005, 0.028, 5.744], [-0.021, 5.4, 5.8], [-1.934, 8.224, 7.634], [-3.841, 4.079, 7.655], [-0.042, 3.993, 7.719], [-3.842, 9.594, 7.669], [-5.745, 8.168, 7.721], [-1.968, 2.64, 7.734], [-3.783, 5.515, 9.499], [-1.887, 6.882, 9.526], [-0.098, 5.359, 9.62], [1.854, 6.653, 9.645], [-3.795, 10.853, 9.691], [-5.621, 6.968, 9.766], [-4.241, 8.878, 11.07], [-3.315, 4.574, 11.58], [-2.343, 2.34, 11.674], [-0.836, 4.524, 11.724], [-2.173, 7.768, 11.7], [0.031, 2.278, 12.299], [2.283, 4.619, 12.774], [-4.222, 3.073, 13.474], [-2.233, 5.861, 13.567], [-1.676, 1.363, 14.127], [0.214, 4.082, 14.184], [-6.139, 4.518, 14.418], [-4.245, 7.212, 14.439], [-2.191, 3.718, 15.047], [-0.197, 6.457, 15.108], [0.998, 1.488, 15.346], [-4.75, 9.638, 15.336], [-2.172, 7.811, 15.957], [-4.057, 5.061, 15.998], [-1.209, 1.011, 16.712], [0.708, 3.737, 16.728], [-4.705, 7.545, 17.258], [-6.607, 4.843, 17.258], [-2.413, 5.946, 17.822], [-4.341, 3.218, 17.824], [2.401, 4.584, 18.515], [0.472, 1.854, 18.531], [-2.699, 8.18, 19.214], [-4.617, 5.462, 19.216], [0.5, 5.922, 19.581], [-1.429, 3.207, 19.58], [-5.138, 7.868, 20.059], [-7.055, 5.143, 20.061], [-1.938, 5.61, 20.427], [-3.867, 2.888, 20.424], [0.655, 3.767, 21.126], [-1.263, 1.057, 21.109], [-2.225, 7.845, 21.819], [-4.143, 5.134, 21.817], [-1.877, 3.508, 22.383], [0.068, 6.245, 22.383], [0.419, 1.9, 22.929], [2.348, 4.614, 22.913], [-2.466, 5.98, 23.684], [-4.427, 3.29, 23.642]]}}], "notes_on_the_results": {"notes": ["the search could add or remove atoms at the chemical potentials given, as if from a reservoir, and the interface energy includes what that gained; had the two crystals been their only source, with pure elements left over, the same cells would give 1.42 J/m², or less if those elements reacted in turn"]}, "run_times": ["structure search with the learned potential PET-MAD (128 atoms): 780 s on 16 vCPUs (AMD EPYC).", "r²SCAN relaxation in our DFT code (128 atoms): 114 s on 16 vCPUs (AMD EPYC).", "r²SCAN single point in our DFT code (128 atoms): 496 s on 16 vCPUs (AMD EPYC)."]}